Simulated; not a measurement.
{"formula": "Rb3La3PaS8", "space_group": "R-3m", "property": "magnetic ground state among collinear orders", "method": {"name": "r²SCAN+rVV10", "program": "dft", "known_error": "On compounds of Ce, Yb and the actinides in our tests, it told rightly whether a magnet has a net moment or is an antiferromagnet in 29 of 41, and gave moments to 30 of 43 that have no magnetic order. Its competing phases and elements may have used any of our builds. Put on one zero, their energies agreed within 0.13 meV per atom in nine of ten, but about one magnetic run in fifty ended in another state."}, "notes": ["The moments are spins alone, and a site's is that within a sphere whose radius is about 0.4 of its atom's shortest bond.", "The values with spin–orbit coupling rest on a further run, with no atom moved and the spins started along c. All the others leave it out.", "Few compounds of Pa have been made, so a missing competing phase is likelier than usual.", "A partly filled 5f shell has several states in r²SCAN, and a calculation can end in one that is up to 0.1 eV per atom above the lowest, with another gap and another ranking of the magnetic orders.", "The moments on protactinium are the spins alone, without the orbital moment, which opposes the spin and is usually as large or larger. The real moments on protactinium, and their order, may be quite different, or they may vanish.", "r²SCAN puts the filled 5f levels of protactinium too high and the empty ones too low, so the real gap may be much wider than r²SCAN's.", "With spin–orbit coupling a gap in r²SCAN+rVV10 is usually too narrow, so it needn't be nearer the real one than the gap without."], "caution": "Some of these results are doubtful; see the notes after them.", "values": {"magnetic_order": "ferromagnetic", "kind_of_order_is_decided_in_this_method": false, "net_moment_μB_per_formula_unit": 1.0, "magnetisation_T": 0.024, "site_moments_μB": {"Pa": 0.9}, "with_spin_orbit": {"sizes_of_spin_moments_μB": {"Pa": 0.82}, "net_spin_moment_μB_per_formula_unit": 0.93}, "without_it_on_the_same_k_points": {"sizes_of_spin_moments_μB": {"Pa": 0.9}, "net_spin_moment_μB_per_formula_unit": 1.0}, "list_of_orders": [{"order": "spins opposed in 2/3 of the Pa–Pa pairs at 8.49 Å and 1/3 at 9.11 Å", "energy_meV_per_magnetic_atom": -0.2}, {"order": "spins opposed in 2/3 of the Pa–Pa pairs at 8.49 Å and 2/3 at 9.11 Å", "energy_meV_per_magnetic_atom": -0.2}, {"order": "spins opposed in none of the Pa–Pa pairs at 8.49 Å and all at 9.11 Å", "energy_meV_per_magnetic_atom": 0.0}, {"order": "parallel spins", "energy_meV_per_magnetic_atom": 0}]}, "structure": {"cell": {"a": 8.488, "c": 23.026}, "sites": [["Rb", "9d", 0.5, 0, 0.5], ["La", "9e", 0.5, 0, 0], ["Pa", "3a", 0, 0, 0], ["S", "6c", 0, 0, 0.2669], ["S", "18h", 0.1585, 0.8415, 0.0638]], "relaxed_in": "r²SCAN+rVV10", "starting_structure": "a calculated one from the Alexandria database"}, "ground_state": {"method": "r²SCAN+rVV10", "program": "dft", "energy_above_hull_meV_per_atom": 28}, "notes_on_the_results": {"notes": ["By their coarse meshes of k-points, the list's energies can be several meV off.", "The magnetic order is undecided, since the lowest states are too close to rank with confidence. One of them has opposed spins and no net moment, and the values are for another. The spins lie 8.5 Å or more apart and hardly couple, so they would be paramagnetic at all but the lowest temperatures.", "No state is clearly lower than this one, of those found from five collinear starts. The list's distances and energies, per Pa, are from rougher runs with fewer k-points, on the structure relaxed from parallel spins. With the full k-points, and relaxed only where that promised a gain, the best other state lies 0.2 meV per Pa lower. That is so slight that parallel spins are shown by convention. The gap depends on the order: in r²SCAN+rVV10 and on the same k-points, another state, with opposed spins and no net moment, has a gap that is 0.05 eV wider. The list leaves out the state without moments, which lies at +463."]}}